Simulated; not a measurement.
{"formula": "MgGeTe2", "space_group": "R-3m", "property": "point defect", "of": {"defect": "N on Te's site"}, "method": {"name": "HSE06 supercell at one k-point, with the atoms held where r²SCAN+rVV10 left them after a search in PBEsol, and corrected for its size", "program": "VASP 6.6.1, with our DFT code for the band gap and the permittivities, and pydefect 0.10.1 for the correction"}, "notes": ["Only the nearest neighbours are listed, so longer bonds may be left out.", "A shallow level's depth isn't the hybrid's own, since the model takes its mass and permittivity from the study in r²SCAN."], "caution": "The crystal's structure or ground state is in some doubt; see the notes after the results.", "structure": {"cell": {"a": 4.226, "c": 20.531}, "sites": [["Mg", "3a", 0, 0, 0], ["Ge", "3b", 0, 0, 0.5], ["Te", "6c", 0, 0, 0.2508]], "relaxed_in": "r²SCAN+rVV10", "starting_structure": "a calculated one from the Alexandria database"}, "values": {"host_band_gap_eV": 0.63, "stable_charges": [0, -1], "transition_levels": [{"charges": "0/-1", "above_valence_band_eV": 0.0, "below_conduction_band_eV": 0.63, "kind": "shallow acceptor"}]}, "ground_state": {"method": "r²SCAN+rVV10", "program": "our DFT code", "energy_above_hull_meV_per_atom": 80, "magnetic_order": "none"}, "notes_on_the_results": {"notes": ["Charges from +1 to −1 were calculated, in a supercell of 48 atoms whose images lie 11.1 Å apart. There, at one mean-value k-point, away from Γ, VASP relaxed nine defect structures with PBEsol, and then, with r²SCAN+rVV10, the best at each charge that the defect held. A relaxation stops, often at its first step in the second functional, once it is predicted to gain under 4 meV more in the first or 8 meV in the second, and that gain is counted. One that runs out of steps may have up to 50 meV left. The size correction (after Kumagai and Oba) uses a static permittivity of 61 to over 200 by axis.", "VASP then ran HSE06 on two of the defect's structures and on the perfect cell, with the atoms held. Those are the states that were stable in r²SCAN or might become so, and the hybrid hasn't tested any other charge. The valence-band top is the perfect cell's highest level, moved by r²SCAN's step from its k-point to the true top, and the gap of 0.6 eV is HSE06's by our DFT code. These values leave out spin–orbit coupling, which narrows the ground state's gap by 0.07 eV.", "As the Fermi level rises through the gap, the defect's charge goes from 0 to −1. (0/−1) is shallow: no deeper state of its hole was found, and a hydrogen-like model with a calculated band mass of 0.87 free-electron masses binds it by under 0.01 eV. No positive state was found to be stable in the gap.", "Counting from the valence-band top, the study from r²SCAN+rVV10's energies, in the same gap, has (0/−1) shallow, under 0.01 eV from the valence-band top by a hydrogen-like model.", "At a charge of −1, it has 2 Ge at 1.89 Å and 1 Mg at 2.06 Å, where Te had 3 Mg at 2.97 Å and 3 Ge at 2.99 Å (of which 2 Mg are now 3.47 to 3.68 Å away and 1 Ge is now 3.49 Å away), and lies 0.7 Å off the site, and 2 Ge atoms have moved 0.6 to 0.9 Å towards the defect's site.", "The remaining notes are on the crystal's structure and ground state.", "In r²SCAN+rVV10, a gap as narrow as this crystal's is often half the real one, or less."], "on_the_method": {"known_error": "Only two deep acceptors' levels were checked, which were 0.06 and 0.13 eV deeper than measured."}}, "run_times": {"this_property": ["Our DFT code, r²SCAN single point, 2 runs (4 atoms): 5 s (108 k-points) and 5 s (392 k-points) on 4 vCPUs (AMD EPYC).", "Our DFT code, r²SCAN single point with band energies, 5 runs (4 atoms): from 5 s (242 k-points, bands at 19 k-points) to 9 s (242 k-points, bands at 150 k-points) on 4 vCPUs, summing to 33 s.", "Our DFT code, HSE06 single point with band energies (4 atoms, 196 k-points, bands at 7 k-points): 70 s on 16 vCPUs (Intel Xeon).", "Our DFT code, r²SCAN DFPT Γ-point phonons, permittivity and Born charges with their ground state (4 atoms, 196 k-points, 784-point k-mesh for the density and further k-points of its own for the field's response): 92 s on 4 vCPUs (Intel Xeon).", "Our DFT code, r²SCAN DFPT Γ-point phonons with their ground state (4 atoms, 500 k-points): 17 s on 16 vCPUs (Intel Xeon).", "pydefect, finite-size charge corrections, 9 runs: 2 to 3 s each on 4 vCPUs (AMD EPYC), summing to 23 s.", "Its runs, timed or not, include those on the perfect crystal, and the semilocal search for the defect's structures."]}}